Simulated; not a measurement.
{"formula": "C15H13N3", "space_group": "P-1", "property": "band gap", "method": {"name": "HSE06, without phonons or spin–orbit coupling, but for the values that name the coupling", "program": "dft", "known_error": ""}, "notes": ["HSE06's band edges were sought on its k-mesh, at points where the ground state's bands lie at or near their edges, and where its own levels pointed to a narrower gap. So a place that symmetry doesn't fix is usually taken from those bands, and is only rough.", "Coordinates of k are in the reciprocal axes of the conventional cell."], "values": {"band_gap_eV": 3.86, "gap_type": "indirect, but nearly direct", "valence_top_at": "zone-boundary point k = (0.5, 0.5, 0.5)", "conduction_bottom_at": "zone-boundary point k = (0.5, 0, 0)", "least_direct_gap_eV": 3.87, "least_direct_gap_at": "near k = (0.56, 0.14, 0.24)", "band_gap_with_spin_orbit_eV": 3.86}, "structure": {"cell": {"a": 7.467, "b": 8.199, "c": 11.261, "alpha": 76.02, "beta": 77.9, "gamma": 60.39}, "sites": [["C", "2i", 0.0048, 0.2967, 0.2539], ["C", "2i", 0.0365, 0.6286, 0.6373], ["C", "2i", 0.0783, 0.5912, 0.8543], ["C", "2i", 0.1522, 0.8153, 0.2421], ["C", "2i", 0.1689, 0.4353, 0.6352], ["C", "2i", 0.1649, 0.0711, 0.4072], ["C", "2i", 0.1911, 0.9707, 0.2047], ["C", "2i", 0.2046, 0.6984, 0.1561], ["C", "2i", 0.2109, 0.3992, 0.8505], ["C", "2i", 0.2559, 0.3234, 0.7424], ["C", "2i", 0.291, 0.7411, 0.0386], ["C", "2i", 0.3011, 0.887, 0.4702], ["C", "2i", 0.3208, 0.9008, 0.0113], ["C", "2i", 0.3535, 0.8635, 0.5822], ["C", "2i", 0.4929, 0.6787, 0.6514], ["H", "2i", 0.039, 0.6499, 0.9379], ["H", "2i", 0.0798, 0.7899, 0.3341], ["H", "2i", 0.1743, 0.5774, 0.1804], ["H", "2i", 0.1983, 0.3743, 0.5536], ["H", "2i", 0.2768, 0.3056, 0.9333], ["H", "2i", 0.2903, 0.9889, 0.6255], ["H", "2i", 0.3336, 0.6533, 0.9691], ["H", "2i", 0.3595, 0.1728, 0.7433], ["H", "2i", 0.3637, 0.7659, 0.4232], ["H", "2i", 0.3895, 0.9387, 0.921], ["H", "2i", 0.4134, 0.6452, 0.7398], ["H", "2i", 0.373, 0.3164, 0.328], ["H", "2i", 0.451, 0.4382, 0.3995], ["N", "2i", 0.0667, 0.2294, 0.4548], ["N", "2i", 0.1311, 0.1029, 0.2848], ["N", "2i", 0.2731, 0.0144, 0.0926]], "relaxed_in": "r²SCAN+rVV10", "starting_structure": "a measured one from the Crystallography Open Database"}, "ground_state": {"method": "r²SCAN+rVV10", "program": "dft", "energy_above_hull_meV_per_atom": 193, "band_gap_eV": 3.14, "magnetic_order": "none"}, "notes_on_the_results": {"notes": ["Spin–orbit coupling doesn't change the gap in r²SCAN on this structure, and so is taken not to change HSE06's.", "The remaining notes are on the crystal's structure and ground state.", "Its volume ends 6% smaller than in the measured structure from which it began. The calculation leaves out thermal and zero-point expansion."]}, "run_times": {"this_property": ["HSE06 single point with band energies (62 atoms, 12 k-points, bands at 7 k-points): 42 s on 16 vCPUs (Intel Xeon).", "r²SCAN single point, 2 runs (62 atoms): 10 s (18 k-points) and 21 s (75 k-points) on 16 vCPUs (Intel Xeon).", "r²SCAN single point with band energies, 2 runs (62 atoms, 18 k-points): 25 s (bands at 96 k-points) and 32 s (bands at 59 k-points) on 16 vCPUs (Intel Xeon).", "r²SCAN+SOC single point with band energies (62 atoms, 18 k-points, with a search for the band edges over many further k-points): 29 s on 16 vCPUs (Intel Xeon).", "Together these used 42 vCPU-minutes.", "Of these, the runs added for a study of the band edges with spin–orbit coupling (methods run: r²SCAN, r²SCAN+SOC) used 31 vCPU-minutes.", "A calculation may also rest on runs that weren't added for it."]}}